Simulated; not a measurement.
{"formula": "YMgCu", "space_group": "Cmcm", "property": "Bader charges", "method": {"name": "r²SCAN, with Bader's analysis of the density", "program": "our DFT code", "known_error": "In our tests on over 100 crystals, our DFT code's and VASP's mean charges of an element differed by 0.01 e in the median, and by about 0.3 e at most, in perchlorates, where our DFT code's match a calculation with all the electrons."}, "notes": ["A Bader charge is not an oxidation state: in a salt it's usually smaller, and in an alloy it also counts how the atoms share the space.", "Our own script averages the atoms' charges, and gives any maximum of the density on a bond between two like atoms of a non-metal or metalloid to those atoms.", "Electrons between the atoms, as in an electride, count as an atom's unless the density has a maximum there."], "caution": "The crystal's structure or ground state is in some doubt; see the notes after the results.", "values": {"mean_charges_e": {"Y": 1.45, "Mg": 1.08, "Cu": -2.53}, "mean_basin_volumes_Å3": {"Y": 18.4, "Mg": 10.6, "Cu": 34.7}}, "structure": {"cell": {"a": 4.553, "b": 9.767, "c": 5.725}, "sites": [["Y", "4c", 0, 0.3044, 0.25], ["Mg", "4a", 0, 0, 0], ["Cu", "4c", 0, 0.604, 0.25]], "relaxed_in": "r²SCAN", "starting_structure": "a calculated one from the Alexandria database"}, "ground_state": {"method": "r²SCAN", "program": "our DFT code", "energy_above_hull_meV_per_atom": 22, "magnetic_order": "none"}, "notes_on_the_results": {"notes": ["The remaining notes are on the crystal's structure and ground state.", "Another structure of this formula, one from the Materials Project in space group P-62m, lies 21 meV per atom below the crystal."]}, "run_times": {"this_property": ["Our DFT code, r²SCAN single point with Bader charges (6 atoms, 756 k-points): 31 s on 4 vCPUs (Intel Xeon)."]}}